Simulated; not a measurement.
{"formula": "NiPdAu", "space_group": "Cmcm", "property": "relaxed structure and formation energy", "method": {"name": "r²SCAN", "program": "dft", "known_error": "On magnetic metals in our tests, it missed measured formation enthalpies by 0.08 eV per atom and volumes by 2% on average. Its competing phases and elements may have used any of our builds. Put on one zero, their energies agreed within 0.13 meV per atom in nine of ten, but about one magnetic run in fifty ended in another state."}, "notes": ["A learned potential took the relaxation's first steps, and DFT finished it. No distortion of lower symmetry was looked for, except any that an order of spins or orbitals brings, so the crystal may be unstable against one.", "The values with spin–orbit coupling rest on a further run, with no atom moved and the spins started along c. All the others leave it out.", "The hull is built from a list of measured and predicted phases of these elements, in the same method. Most of those were relaxed by a learned potential and then loosely by DFT, which in a few left the potential's cell as it was.", "In our tests the cohesive energies of 22 transition metals missed by 0.4 eV per atom on average, and a compound carries its elements' errors in proportion.", "The states at the Fermi level are averaged over about 0.1 eV.", "The formation energy is relative to ferromagnetic fcc Ni, fcc Pd (ferromagnetic in r²SCAN, unlike the real metal; the moments lower that metal by about 10 meV per Pd atom) and fcc Au.", "Our list of phases has no other structure of this formula, so none was compared.", "r²SCAN can give a metal moments that are too large, or that the real one lacks, and can choose the wrong order."], "caution": "Some of these results are doubtful; see the notes after them.", "structure": {"cell": {"a": 2.761, "b": 22.924, "c": 2.773}, "sites": [["Ni", "4c", 0, 0.2199, 0.25], ["Pd", "4c", 0, 0.3542, 0.25], ["Au", "4c", 0, 0.054, 0.25]], "relaxed_in": "r²SCAN", "before_relaxation": {"source": "a calculated one from the Alexandria database", "space_group": "Cmcm", "cell": {"a": 2.782, "b": 23.297, "c": 2.8}, "sites": [["Ni", "4c", 0, 0.2196, 0.25], ["Pd", "4c", 0, 0.3547, 0.25], ["Au", "4c", 0, 0.054, 0.25]]}}, "values": {"formation_energy_eV_per_atom": 0.003, "energy_above_hull_meV_per_atom": 77, "cohesive_energy_eV_per_atom": 4.06, "band_gap_eV": 0.0, "states_at_fermi_level_per_eV_per_atom": 0.53, "unenhanced_sommerfeld_coefficient_mJ_per_K2_per_mol_of_atoms": 1.26, "density_g_per_cm3": 13.71, "volume_Å3_per_atom": 14.62, "magnetic_order": "ferromagnetic", "kind_of_order_is_decided_in_this_method": false, "net_moment_μB_per_formula_unit": 0.99, "formation_energy_with_spin_orbit_eV_per_atom": 0.0, "band_gap_with_spin_orbit_eV": 0.0, "states_at_fermi_level_with_spin_orbit_per_eV_per_atom": 0.55, "dimensions_of_bonding": 3, "is_polar": false, "nearest_neighbours_Å": {"Ni–Ni": 2.39, "Ni–Pd": 2.59, "Au–Au": 2.76}, "neighbours": {"Ni": "8 Ni (4 at 2.39, 2 at 2.76 and 2 at 2.77 Å) and 4 Pd at 2.59 Å", "Pd": "4 Ni at 2.59 Å, 4 Pd (2 at 2.76 and 2 at 2.77 Å) and 4 Au at 2.87 Å", "Au": "6 Au (2 at 2.76, 2 at 2.77 and 2 at 2.84 Å) and 4 Pd at 2.87 Å"}, "shortest_distances_of_other_pairs_Å": {"Ni–Au": 3.8}, "lowest_mixture_of_other_formulas": [{"formula": "PdAu", "space_group": "I4_1/amd", "share_of_atoms": 0.667, "formation_energy_eV_per_atom": -0.111, "structure_is_from": "our own calculations"}, {"formula": "Ni", "share_of_atoms": 0.333}], "energy_above_that_mixture_meV_per_atom": 77}, "notes_on_the_results": {"notes": ["The magnetic order is undecided, since the lowest states are too close to rank with confidence."]}, "run_times": {"relaxation_and_ground_state": ["The learned potential PET-OMat, first guess at the structure, which DFT may not use (6 atoms): 6 s on 4 vCPUs (Intel Xeon).", "r²SCAN single point, 5 runs (6 atoms): from 13 s (140 k-points, spin-polarised) to 52 s (800 k-points, spin-polarised, light settings) on 4 vCPUs (Intel Xeon), summing to 3.1 min.", "r²SCAN single point, 9 runs (spin-polarised): from 13 s (12 atoms, 400 k-points, light settings) to 1.9 min (24 atoms, 200 k-points, light settings) on 16 vCPUs, summing to 6.5 min.", "r²SCAN relaxation, 3 runs (spin-polarised): from 21 s (6 atoms, 585 k-points, 6 steps) to 84 s (12 atoms, 600 k-points, 4 steps) on 16 vCPUs (Intel Xeon), summing to 2.4 min.", "r²SCAN single point (6 atoms, 630 k-points, spin-polarised, light settings): 2.4 min on 4 vCPUs (Intel Xeon).", "r²SCAN single point, 2 runs (12 atoms, 400 k-points, spin-polarised, light settings): 74 s to 2.8 min each on 16 vCPUs (Intel Xeon).", "r²SCAN single point (24 atoms, 180 k-points, spin-polarised, light settings): 12 min on 32 vCPUs (Intel Xeon).", "r²SCAN single point, with its SCF unconverged (24 atoms, 180 k-points, spin-polarised, light settings): 10 min on 16 vCPUs (Intel Xeon).", "r²SCAN single point with band energies (6 atoms, 1,200 k-points, bands at 535 k-points, spin-polarised): 36 s on 16 vCPUs (Intel Xeon).", "r²SCAN single point with density of states (6 atoms, 432 k-points, 3,456-point k-mesh for the density of states, spin-polarised): 26 s on 16 vCPUs (Intel Xeon).", "r²SCAN+SOC single point with density of states (6 atoms, 432 k-points, 3,456-point k-mesh for the density of states): 36 s on 16 vCPUs (AMD EPYC).", "Together these used 14 vCPU-hours."]}}